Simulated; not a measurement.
{"formula": "Na2S2", "space_group": "P6_3/mmc", "property": "relaxed structure and ground state", "method": {"name": "optB86b-vdW", "program": "VASP 6.6.1", "in_general": "The crystal is relaxed with density functional theory in VASP, a plane-wave PAW code, using optB86b-vdW, a nonlocal van der Waals functional, with spin. DFT starts from a learned potential's guess (PET-MAD or PET-OMat) where that lies near the starting structure, and from the starting structure too where the guess goes far. A few collinear magnetic orders are tried wherever a moment survives, and the relaxation keeps the starting symmetry unless such an order lowers it. All this is at 0 K, for perfectly ordered crystals, without zero-point energy, spin–orbit coupling or a Hubbard U. VASP gives the energies, forces and stresses, and our own optimiser moves the atoms and the cell, with the stress corrected for the finite cutoff.", "caveats": ["This is β-Na₂S₂, one of its two hexagonal forms."]}, "notes": ["Its formula, as written here, counts as 2 formula units."], "values": {"volume_Å3_per_atom": 21.88, "density_g_per_cm3": 2.09, "formation_energy_eV_per_atom": -0.915, "band_gap_eV": 1.21, "least_direct_gap_eV": 1.21, "magnetic_order": "none"}, "structure": {"cell": {"a": 4.46, "c": 10.161}, "sites": [["Na", "2a", 0, 0, 0], ["Na", "2c", "1/3", "2/3", 0.25], ["S", "4f", "1/3", "2/3", 0.6424]], "relaxed_in": "optB86b-vdW", "starting_structure": "a calculated one from the Materials Project", "before_relaxation": {"space_group": "P6_3/mmc", "cell": {"a": 4.452, "c": 10.176}, "sites": [["Na", "2a", 0, 0, 0], ["Na", "2c", "1/3", "2/3", 0.25], ["S", "4f", "1/3", "2/3", 0.6442]]}}, "notes_on_the_results": {"notes": ["Relaxed Na₂S₂ (its formula unit is taken as NaS): space group P6_3/mmc, 8 atoms in the primitive cell, 21.88 Å³ per atom, 2.09 g/cm³", "Neighbours: Na1 has 6 S at 2.95 Å [NaS₆ octahedron, angles 82 to 98°]. Na2 has 6 S at 2.80 Å. S has 1 S at 2.19 Å and 6 Na (3 at 2.80 and 3 at 2.95 Å). The shortest Na–Na distance is 3.62 Å.", "Formation energy: −0.915 eV per atom, from bcc Na (space group Im-3m) and orthorhombic S₈ (space group Fddd).", "Magnetism: no moments survive from a start with parallel spins.", "Band gap (optB86b-vdW): 1.21 eV, direct, at Γ."]}, "run_times": {"this_calculation": ["VASP, optB86b-vdW single point, 2 runs (8 atoms): 17 s (32 k-points, spin-polarised, light settings) and 23 s (147 k-points) on 16 vCPUs (AMD EPYC).", "The learned potential PET-OMat, finite-difference Hessian to precondition DFT's relaxation (8 atoms): 9 s on 4 vCPUs (Intel Xeon).", "VASP, optB86b-vdW relaxation (8 atoms, 32 k-points, 3 steps): 41 s on 16 vCPUs (AMD EPYC).", "VASP, optB86b-vdW single point with band energies (8 atoms, 75 k-points, bands at 48 k-points): 38 s on 16 vCPUs (AMD EPYC).", "Together these used 32 vCPU-minutes."]}}